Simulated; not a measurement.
{"formula": "RbTi5Se8", "space_group": "C2/m", "property": "band gap", "method": {"name": "HSE06, without phonons or spin–orbit coupling", "program": "dft", "known_error": "In our tests on 44 magnetic insulators of 3d metals, HSE06 missed the measured gap, mostly an edge of absorption, by 0.7 eV on average, and was usually too wide."}, "notes": ["Whether the gap is direct is judged in the zone of the magnetic cell, which is twice as large as the crystal's primitive cell and folds its bands.", "HSE06 can hold up moments and open a false gap in a compound that is really a metal, as many with one d electron or a mixed valence are.", "The remaining notes are on the crystal's structure and ground state.", "Without a U, r²SCAN can turn an insulating sulfide or selenide with moments into a metal, as r²SCAN did GaV₄S₈ in our tests, though most such metals had no gap in HSE06 either.", "r²SCAN can give a metal moments that are too large, or that the real one lacks, and can choose the wrong order."], "caution": "Some of these results are doubtful; see the notes after them.", "structure": {"cell": {"a": 19.044, "b": 3.663, "c": 9.202, "beta": 104.34}, "sites": [["Rb", "2a", 0, 0, 0], ["Ti", "2d", 0, 0.5, 0.5], ["Ti", "4i", 0.1554, 0, 0.494], ["Ti", "4i", 0.2087, 0, 0.8515], ["Se", "4i", 0.0735, 0, 0.6702], ["Se", "4i", 0.2597, 0, 0.3384], ["Se", "4i", 0.3377, 0, 0.0036], ["Se", "4i", 0.412, 0, 0.6766]], "relaxed_in": "r²SCAN", "starting_structure": "a calculated one from the Materials Project"}, "values": {"band_gap_eV": 0.76, "gap_type": "indirect, but nearly direct", "least_direct_gap_eV": 0.78, "sizes_of_the_largest_moments_within_atomic_spheres_μB": {"Ti": 0.81}}, "ground_state": {"method": "r²SCAN", "program": "dft", "energy_above_hull_meV_per_atom": 0, "band_gap_eV": 0.0, "magnetic_order": "antiferromagnetic", "kind_of_order_is_decided_in_this_method": false}, "notes_on_the_results": {"notes": ["HSE06's state is the lower of two that were found with the d or f orbitals filled differently, by 1 meV per atom.", "The structure was relaxed as a metal's, since r²SCAN leaves it no gap.", "The remaining notes are on the crystal's structure and ground state.", "The magnetic order is undecided, since the lowest states are too close to rank with confidence."]}, "run_times": {"this_property": ["HSE06 single point with band energies (28 atoms, 24 k-points, bands at 12 k-points, spin-polarised): 4.8 min on 32 vCPUs (AMD EPYC).", "PBEsol+U single point, 2 runs (28 atoms, 5 k-points, spin-polarised): 19 to 36 s each on 4 vCPUs (AMD EPYC).", "PBEsol+U search for the lowest filling of the orbitals (28 atoms, 5 k-points, spin-polarised, light settings): 17 min on 4 vCPUs (AMD EPYC).", "HSE06 single point with band energies, 2 runs (28 atoms, 24 k-points, spin-polarised): 70 min (bands at 7 k-points) and 73 min (bands at 12 k-points) on 32 vCPUs (AMD EPYC).", "Together these used 80 vCPU-hours."]}}